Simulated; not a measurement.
{"formula": "Mn3(SeO3)4", "space_group": "P-1", "property": "orbital make-up of the electronic states", "method": {"name": "r²SCAN+U+rVV10 (U = 1.7 eV on Mn), with Löwdin's projections of the states", "program": "our DFT code", "known_error": "In our tests on eleven compounds of Cr to Ni, VASP's U, which acts on other orbitals than our DFT code's, gave the d states 1 to 9 points more of the valence edge, in one made the lowest empty state another band's, and moved the d states' centre up by up to 0.4 eV and the anion's p down by up to 0.6 in the five where those were compared, while another choice of orbitals often changes a share by 10 to 60% of itself."}, "notes": ["Our DFT code projects the states on free atoms' orbitals, made orthogonal by Löwdin's method, and our own script averages over energy, so counts and shares are approximate.", "A shell's centre is the mean energy of the middle 80% of its filled states, over all its element's atoms, and its marks are the means around their 10% and 90% points. Its count includes its share of the bonds, so a formally empty shell has one too.", "What a shell has below the lowest energy that is counted, as in the 2s bands of N, O and F, is left out, so its count can be short.", "Energies are from the valence-band top, and states are counted down to −12 eV. A shell may have gaps between its marks, so its centre is a mean and needn't be a level. Weight in a distant band can pull a mark far out, and the centre too.", "The U lowers the filled states of the shell that it acts on and raises the empty ones, so these figures depend on its size.", "The shares of the highest filled and the lowest empty state are means over any states that are degenerate with them. Those within 0.3 eV can differ, since a flatter band nearby can outweigh that state.", "The rest of the states lies in shells that aren't named, such as most elements' outer s, or in no orbital, as between the atoms. Most metals' empty p shells aren't projected on, so their neighbours' counts and shares take in part of that weight.", "These states are calculated without spin–orbit coupling, which would split Se 4p.", "The remaining notes are on the crystal's structure and ground state.", "In our tests on oxides, the gap in r²SCAN with a U missed measured ones by 0.5 eV on average, and was about as often too wide as too narrow.", "r²SCAN+U+rVV10 can choose the wrong magnetic order, or give one to a crystal that really has none."], "caution": "The crystal's structure or ground state is in some doubt; see the notes after the results.", "values": {"filled_shells": {"Mn 3d": {"electrons_per_atom": 5.0, "centre_eV": -3.48, "lower_mark_eV": -6.3, "upper_mark_eV": -1.0}, "Se 4p": {"electrons_per_atom": 2.1, "centre_eV": -5.75, "lower_mark_eV": -7.5, "upper_mark_eV": -2.2}, "O 2p": {"electrons_per_atom": 4.9, "centre_eV": -3.84, "lower_mark_eV": -7.0, "upper_mark_eV": -1.6}}, "shares_within_0.3_eV_of_the_valence_band_top_percent": {"O 2p": 53, "Mn 3d": 41, "Se 4p": 2, "the rest": 5}, "shares_within_0.3_eV_of_the_conduction_band_bottom_percent": {"Mn 3d": 50, "O 2p": 35, "Se 4p": 7, "the rest": 8}, "shares_of_the_highest_filled_state_percent": {"O 2p": 55, "Mn 3d": 41, "Se 4p": 1, "the rest": 3}, "shares_of_the_lowest_empty_state_percent": {"Mn 3d": 48, "O 2p": 33, "Se 4p": 10, "the rest": 9}, "other_spins_edge_below_the_valence_band_top_eV": 1.18, "other_spins_edge_above_the_conduction_band_bottom_eV": 1.81, "top_and_bottom_have_opposite_spins": false}, "structure": {"cell": {"a": 8.277, "b": 8.245, "c": 9.957, "alpha": 73.1, "beta": 93.73, "gamma": 57.71}, "sites": [["Mn", "1a", 0, 0, 0], ["Mn", "1b", 0, 0, 0.5], ["Mn", "2i", 0.0686, 0.2487, 0.2304], ["Mn", "2i", 0.0629, 0.6103, 0.3235], ["Se", "2i", 0.2697, 0.1933, 0.9644], ["Se", "2i", 0.2941, 0.1272, 0.5695], ["Se", "2i", 0.3071, 0.6766, 0.8355], ["Se", "2i", 0.3542, 0.7174, 0.329], ["O", "2i", 0.0479, 0.4216, 0.8647], ["O", "2i", 0.1018, 0.102, 0.6017], ["O", "2i", 0.1039, 0.7495, 0.9132], ["O", "2i", 0.1501, 0.7973, 0.1931], ["O", "2i", 0.141, 0.7261, 0.6745], ["O", "2i", 0.2011, 0.2799, 0.3846], ["O", "2i", 0.2206, 0.31, 0.6372], ["O", "2i", 0.2366, 0.9143, 0.3942], ["O", "2i", 0.2159, 0.0209, 0.9587], ["O", "2i", 0.2801, 0.1765, 0.1409], ["O", "2i", 0.3358, 0.5308, 0.4352], ["O", "2i", 0.4431, 0.4235, 0.9046]], "relaxed_in": "r²SCAN+U+rVV10 (U = 1.7 eV on Mn)", "starting_structure": "a calculated one from the Materials Project"}, "ground_state": {"method": "r²SCAN+U+rVV10", "program": "our DFT code", "energy_above_hull_meV_per_atom": 42, "magnetic_order": "ferromagnetic", "kind_of_order_is_decided_in_this_method": false}, "notes_on_the_results": {"notes": ["The remaining notes are on the crystal's structure and ground state.", "The crystal's relaxation moved far from the starting structure.", "The magnetic order is undecided, since the lowest states are too close to rank with confidence.", "The gap depends on the order: in r²SCAN+U+rVV10 and on the same k-points, another state, with opposed spins and no net moment, has a gap that is 0.22 eV wider.", "The electrons with a U may settle in several states, and this is the lowest that a search found in this cell."]}, "run_times": {"this_property": ["Our DFT code, r²SCAN+U+rVV10 single point with density of states (38 atoms, 80 k-points, 432-point k-mesh for the density of states, spin-polarised): 7.8 min on 16 vCPUs (AMD EPYC)."]}}